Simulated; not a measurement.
{"fragment": "Al(CH3)Cp", "formula": "AlC6H8", "abbreviations": {"Cp": "cyclopentadienyl, C5H5"}, "face": "RuAl(100)", "about": "Part of a network of reactions for the thermal atomic layer deposition of RuAl on itself. The slab was cut from the crystal at rev-vdW-DF2's lattice (a = 2.993 Å), and is 8.8 Å thick, with its lowest 57% of atoms held and Al outermost. In rev-vdW-DF2 it had the lowest surface energy of 8 endings of 5 low-index faces that aren't polar, each in its smallest cell, at chemical potentials midway between those of the film's equilibria with its two neighbouring solids. In rev-vdW-DF2's tests of this slab with Cl, CO and an adatom, a finer k-mesh than the energies' moved an energy of adsorption by up to 0.02 eV (0.9%), a wider cell (where the site was the same) by 0.02 eV (0.9%), and more held layers by 0.02 eV (1.2%), where the percentages are of those energies' mean size.", "method": "Plane-wave PAW DFT. rev-vdW-DF2 made the structures and vibrations, from starts that learned potentials proposed, and r²SCAN+rVV10, optB88-vdW and RPBE are single points on those structures. optB88-vdW is close kin to rev-vdW-DF2, so their agreement shows little, and RPBE has no dispersion, so it binds large fragments too weakly. A star marks what is adsorbed. Each fragment is alone in its cell on a clean face, where a film that grows is crowded and rough. Energies are electronic, with no zero-point energy unless they say so. The slab is Al48Ru36, with its lowest 48 atoms held, in a cell of 1.07 nm² by 27.5 Å, with a dipole correction. Its k-mesh is 2×2 shifted for structures and 3×3 for energies, which are extrapolated from a Gaussian smearing of 0.2 eV. Each energy had a search for lower electronic states. rev-vdW-DF2's also tested for a magnet, and the other methods have spin only where it found one. Free molecules and solids were relaxed in rev-vdW-DF2 too, in cells and meshes of their own, and each method has one cutoff for them and the slab. Atoms count as bonded within 1.22 times the sum of their covalent radii plus 0.1 Å, and hollows of different stacking aren't told apart. Wavenumbers are with the slab held still, so by the reduced mass the stretch of a bond to one of its atoms is too low, by up to about half where that atom is much the lighter.", "search": "The learned potential PET-MAD relaxed 112 starts, which were made by docking it at random sites. It then tried 96 changes to the lowest. Another learned potential relaxed 144 more starts. DFT relaxed 4 of the proposed structures.", "known_errors": ["Against 9 binding energies of H, O and small molecules on Ru, Rh and Ir, derived from measurements, the mean absolute error was 0.33 eV (29% of the mean size) in rev-vdW-DF2, 0.49 (43%) in r²SCAN+rVV10, 0.33 (29%) in optB88-vdW and 0.29 (25%) in RPBE. In rev-vdW-DF2, all of them were too strong. RPBE's error is mostly that of NH₃ and two alkanes, which it binds too weakly or not at all. In rev-vdW-DF2, 7 differences between them of over 0.2 eV (0.61 on average) were 25% off, and 100% had the right sign. So rev-vdW-DF2 missed our pass mark (0.2 eV and 25%, with differences under 50% off and 85% right in sign). Trends between faces are barely tested. No measured case had a halogen, a precursor or a large ligand, or was on Mo or a compound.", "In all 26 whole reactions that were checked against tabulated enthalpies (of metal halides, carbonyls and RuO₄), all four methods put the way from the gaseous precursor to the film too far uphill, by a mean 1.6 to 1.9 eV a molecule (47% to 57% of the mean size). Their spread doesn't show this error, and how it's shared among the steps is unknown.", "A random 75 early fragments were searched again, about three times as hard and from another seed. In rev-vdW-DF2 that found a state over 0.1 eV lower (3% of a mean formation energy) in 6 of them, by at most 0.8 eV. The larger ones among them had had about 50 to 65 starts on PET-MAD, where later ones have 112."], "first_starts_that_became_something_else_on_PET-MAD": {"Al(cyclo[CCHCHCHCH])(CH3)* + H*": 1, "Al(Cp)* + CH3*": 1}, "formation_energy_eV": {"reaction": "Al(solid) + 6 CH4(g) → Al(CH3)(Cp)* + 8 H2(g)", "rev-vdW-DF2": 5.45, "r²SCAN+rVV10": 6.27, "optB88-vdW": 5.3, "RPBE": 7.26, "range": "1.96 eV, 32% of their mean size (0.97 eV without RPBE)", "signs": "agree"}, "in_rev-vdW-DF2": {"bonded": "Al to 4 Al and 1 Ru; C to 1 Al (×4)", "bonds_to_the_slab_Å": {"Al1–Ru(s)": [2.53], "Al1–Al(s)": [2.54, 2.54, 2.91, 2.92], "C6–Al(s)": [2.25], "C8–Al(s)": [2.26], "C12–Al(s)": [2.24], "C14–Al(s)": [2.25]}, "own_bonds_Å": {"Al1–C2": 1.98, "Al1–C6": 2.15, "C6–C8": 1.54, "C8–C10": 1.41, "C10–C12": 1.41, "Al1–C14": 2.15, "C6–C14": 1.61, "C12–C14": 1.54}, "bader_charge_e": -1.08, "bader_charges_e": {"Al1": 2.01, "C2": -0.7, "C6": -0.79, "C8": -0.39, "C10": -0.07, "C12": -0.4, "C14": -0.79}, "work_function_eV": {"clean": 3.36, "with_it": 3.42}, "d_band_centre_of_the_bonded_atoms_when_clean_eV": -1.24, "largest_move_of_a_slab_atom_Å": 0.34, "wavenumbers_cm-1": "50 80 107 117 170 179 227 232 256 265 293 353 514 531 597 613 627 650 712 728 745 820 890 909 941 965 1034 1040 1047 1170 1183 1215 1236 1331 1392 1394 1415 2892 2905 2917 2982 2996 3033 3041 3072", "poses_and_their_eV_above_it_on_the_structures_mesh": [["Al to 4 Al and 1 Ru; C to 1 Al (×4)", 0.0], ["Al to 4 Al and 1 Ru; C to 1 Al", 0.29], ["Al to 4 Al and 1 Ru; C to 1 Al (×3)", 0.74]], "structure_Å": "Al1 0.00 0.00 1.59; C2 0.64 0.95 3.21; H3 0.30 0.45 4.13; H4 0.28 1.99 3.24; H5 1.74 0.99 3.24; C6 -1.72 -1.12 2.23; H7 -1.81 -0.54 3.16; C8 -2.86 -2.15 2.20; H9 -3.83 -1.88 2.62; C10 -2.30 -3.42 2.45; H11 -2.90 -4.31 2.67; C12 -0.91 -3.47 2.19; H13 -0.29 -4.25 2.63; C14 -0.38 -2.02 2.22; H15 0.19 -1.88 3.16; Ru(s) 0.14 0.21 -0.92; Al(s) -0.28 2.43 0.00; Al(s) 2.35 0.68 0.00; Al(s) -2.09 -0.29 0.17; Al(s) 0.53 -2.04 0.17; Al(s) -3.54 -2.65 0.10; Al(s) -1.09 -4.28 0.11"}, "run_times": ["a search for a fragment's poses with the learned potential PET-MAD (99 atoms): 709 s on 16 vCPUs (AMD EPYC).", "relaxations with a learned potential, and not DFT (99 atoms): 20 s on one shared H100.", "rev-vdW-DF2 relaxation of a slab, 5 runs (84 to 99 atoms): 28 to 298 s each on 16 vCPUs (AMD EPYC).", "rev-vdW-DF2 single point on a slab, with a search for lower electronic states, 3 runs (84 to 99 atoms): 16 to 357 s each on 16 vCPUs (AMD EPYC).", "r²SCAN+rVV10 single point on a slab, with a search for lower electronic states, 2 runs (84 to 99 atoms): 105 to 203 s each on 16 vCPUs (AMD EPYC).", "optB88-vdW single point on a slab, with a search for lower electronic states, 2 runs (84 to 99 atoms): 30 to 75 s each on 16 vCPUs (AMD EPYC).", "RPBE single point on a slab, with a search for lower electronic states, 2 runs (84 to 99 atoms): 25 to 64 s each on 16 vCPUs (AMD EPYC).", "rev-vdW-DF2 force constants of an adsorbate by finite differences in the DFT code, 3 runs (99 atoms): 518 to 585 s each on 16 vCPUs (AMD EPYC)."]}